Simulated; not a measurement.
{"formula": "YFeO3", "space_group": "Pnma", "property": "the optical frequencies, with the atoms that move in each", "method": {"name": "lattice dynamics at Γ, starting from the crystal as relaxed in r²SCANh", "program": "our DFT code", "run_in": "r²SCANh", "as_run": ["Our DFT code calculated the vibrations at Γ from displacements in r²SCANh, for the relaxed crystal, in its magnetic order. The force constants come from a coarser k-mesh than usual, on which soft polar vibrations come out too soft."], "in_general": "The harmonic frequencies at the zone centre of the primitive cell are calculated in the ground state's own method and magnetic order, for a metal or an insulator. They leave out the longitudinal shift, anharmonicity and the rest of the zone, so they can't show that a crystal is stable. Against 15 or more crystals' measurements, r²SCAN's and HSE06's highest frequency was typically 2 or 3% off, more if soft. Our DFT code gives the force constants, or VASP the forces on displaced atoms, from which our own scripts take them. The scripts impose the crystal's symmetry and the acoustic sum rule, and find the modes."}, "notes": ["Our DFT code calculated the vibrations at Γ from displacements in r²SCANh, for the relaxed crystal, in its magnetic order. The force constants come from a coarser k-mesh than usual, on which soft polar vibrations come out too soft."], "values": {"lowest_optical_vibration_at_Γ_in_cm⁻¹": 100, "highest_vibration_at_Γ_without_the_longitudinal_shift_in_cm⁻¹": 662}, "structure": {"cell": {"a": 5.585, "b": 7.591, "c": 5.266}, "sites": [["Y", "4c", 0.0691, 0.25, 0.4812], ["Fe", "4a", 0, 0, 0], ["O", "4c", 0.4601, 0.25, 0.6113], ["O", "8d", 0.1957, 0.5572, 0.6931]], "relaxed_in": "r²SCANh", "starting_structure": "a measured one from the Crystallography Open Database"}, "notes_on_the_results": {"notes": ["Optical vibrations at Γ in cm⁻¹, each with the element that has the largest share of its kinetic energy: 100 (64% Y), 125 (67% Y), 139 (63% Y), 148 (95% Y), 152 (95% Y), 162 (90% Y), 164 (59% Fe), 171 (57% Fe), 172 (39% Fe), 179 (76% Y), 180 (68% Y), 200 (46% Y), 203 (90% Fe), 215 (65% Fe), 217 (95% Y), 239 (60% O), 242 (55% O), 251 (64% Fe), 264 (75% Fe), 268 (81% O), 276 (76% O), 292 (67% Fe), 311 (70% O), 311 (75% Fe), 314 (85% Fe), 316 (95% O), 316 (50% Fe), 330 (90% O), 342 (92% O), 344 (99% O), 348 (86% O), 358 (41% O), 360 (80% O), 361 (93% O), 362 (97% O), 370 (62% Fe), 409 (81% O), 416 (100% O), 422 (100% O), 425 (99% O), 430 (97% O), 435 (83% O), 475 (100% O), 487 (95% O), 495 (98% O), 499 (99% O), 499 (100% O), 515 (98% O), 527 (98% O), 530 (97% O), 535 (98% O), 548 (83% O), 549 (100% O), 558 (97% O), 622 (96% O), 635 (100% O), 662 (100% O). In a polar crystal these are the transverse frequencies.", "Each element's frequency in cm⁻¹, if one of its atoms moved in every primitive cell, all in step, with the other atoms held, as a root mean square over sites and directions: Y 198, Fe 269 and O 432. The root mean square of all the frequencies at Γ, with the three acoustic ones as zero, is 367 cm⁻¹."]}, "run_times": {"this_calculation": ["Our DFT code, r²SCANh finite-difference Γ-point phonons with their ground state (20 atoms, 24 k-points, spin-polarised): 68 min on 32 vCPUs (Intel Xeon)."]}}